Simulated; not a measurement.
{"formula": "LiTl2AgS4", "space_group": "I-4", "property": "electric field gradients and quadrupole couplings", "method": {"name": "r²SCAN+rVV10", "program": "dft", "known_error": "In our tests on 74 crystals, 83 quadrupole couplings of various elements lay typically 10% from the measured ones, and within 25% four times in five, though small ones can be far off."}, "notes": ["The gradients are for atoms at rest. Vzz is the tensor's principal value of largest size. A coupling is the size of eQVzz/h, for the isotope's tabulated quadrupole moment Q (Stone, IAEA, INDC(NDS)-0833, 2021). A site's number counts its element's sites in the structure's order.", "Spin–orbit coupling is left out, which can move the gradients at and beside Tl. In our tests it moved some heavy elements' by next to nothing, and Bi's in Bi₂Se₃ by over half.", "We haven't compared a gradient at Tl1 and Tl2 with measurement, so the known error doesn't cover it.", "The remaining notes are on the crystal's structure and ground state.", "r²SCAN+rVV10 puts Cu's and Ag's filled d levels too high, so such a compound's gap is typically 0.6 to 1.1 eV too narrow, and can close."], "structure": {"cell": {"a": 5.807, "c": 11.531}, "sites": [["Li", "2a", 0, 0, 0], ["Tl", "2b", 0, 0, 0.5], ["Tl", "2c", 0, 0.5, 0.25], ["Ag", "2d", 0, 0.5, 0.75], ["S", "8g", 0.239, 0.2417, 0.8788]], "relaxed_in": "r²SCAN+rVV10", "starting_structure": "a calculated one from the Open Quantum Materials Database"}, "values": {"sites": {"Li": {"Vzz_1e21_V_per_m2": 0.023, "asymmetry": 0.0, "Vzz_axis": "along c", "isotope": "7Li", "quadrupole_coupling_size_MHz": 0.023, "highest_NQR_line_MHz": 0.011}, "Tl1": {"Vzz_1e21_V_per_m2": 3.18, "asymmetry": 0.0}, "Tl2": {"Vzz_1e21_V_per_m2": -3.52, "asymmetry": 0.0}, "Ag": {"Vzz_1e21_V_per_m2": 0.5, "asymmetry": 0.0}, "S": {"Vzz_1e21_V_per_m2": -11.1, "asymmetry": 0.65, "isotope": "33S", "quadrupole_coupling_size_MHz": 18.6, "highest_NQR_line_MHz": 9.94}}}, "ground_state": {"method": "r²SCAN+rVV10", "program": "dft", "energy_above_hull_meV_per_atom": 12, "magnetic_order": "none"}, "run_times": {"this_property": ["r²SCAN+rVV10 single point with electric field gradients (8 atoms, 200 k-points): 13 s on 4 vCPUs (AMD EPYC)."]}}